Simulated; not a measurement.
{"formula": "CdICl2", "space_group": "P-1", "property": "relaxed structure and formation energy", "method": {"name": "r²SCAN+rVV10", "program": "dft", "known_error": "On layered crystals in our tests, it missed measured formation enthalpies by 0.08 eV per atom and volumes by 1.9% on average. Its competing phases and elements may have used any of our builds. Put on one zero, their energies agreed within 0.13 meV per atom in nine of ten, but about one magnetic run in fifty ended in another state."}, "notes": ["A learned potential took the relaxation's first steps, and DFT finished it. No distortion of lower symmetry was looked for, except any that an order of spins or orbitals brings, so the crystal may be unstable against one.", "The values with spin–orbit coupling rest on a further run, with no atom moved. All the others leave it out.", "The hull is built from a list of measured and predicted phases of these elements, in the same method. Most of those were relaxed by a learned potential and then loosely by DFT, which in a few left the potential's cell as it was.", "A label such as Cl1 counts that element's sites, in the structure's order.", "The formation energy is relative to hcp Cd, solid I₂ and Cl₂ molecules.", "Our list of phases has no other structure of this formula, so none was compared."], "caution": "Some of these results are doubtful; see the notes after them.", "structure": {"cell": {"a": 3.978, "b": 6.378, "c": 9.872, "alpha": 98.76, "beta": 94.35, "gamma": 90.06}, "sites": [["Cd", "2i", 0.2479, 0.2501, 0.0006], ["I", "2i", 0.11, 0.8034, 0.5114], ["Cl", "2i", 0.2246, 0.5506, 0.8512], ["Cl", "2i", 0.2803, 0.9471, 0.1474]], "relaxed_in": "r²SCAN+rVV10", "before_relaxation": {"source": "a calculated one from the Alexandria database", "space_group": "P-1", "cell": {"a": 4.065, "b": 6.553, "c": 10.899, "alpha": 97.07, "beta": 93.24, "gamma": 90.19}, "sites": [["Cd", "2i", 0.2499, 0.2499, 0.0003], ["I", "2i", 0.1089, 0.8091, 0.5135], ["Cl", "2i", 0.2303, 0.5559, 0.8667], ["Cl", "2i", 0.2703, 0.9428, 0.1326]]}}, "values": {"formation_energy_eV_per_atom": -1.011, "energy_above_hull_meV_per_atom": 61, "cohesive_energy_eV_per_atom": 2.36, "band_gap_eV": 0.79, "gap_is_direct": false, "least_direct_gap_eV": 0.8, "density_g_per_cm3": 4.17, "volume_Å3_per_atom": 30.85, "magnetic_order": "none", "formation_energy_with_spin_orbit_eV_per_atom": -1.01, "band_gap_with_spin_orbit_eV": 0.73, "least_direct_gap_with_spin_orbit_eV": 0.73, "dimensions_of_bonding": 2, "is_polar": false, "nearest_neighbours_Å": {"Cd–Cl": 2.58, "I–I": 2.69}, "neighbours": {"Cd": "6 Cl at 2.58 to 2.67 Å [CdCl₆ octahedron, angles 84 to 97°]", "I": "1 I at 2.69 Å", "Cl1": "3 Cd (1 at 2.59 and 2 at 2.67 Å)", "Cl2": "3 Cd (1 at 2.58 and 2 at 2.66 Å)"}, "shortest_distances_of_other_pairs_Å": {"Cd–Cd": 3.75}, "lowest_mixture_of_other_formulas": [{"formula": "CdCl2", "space_group": "R-3m", "share_of_atoms": 0.75, "formation_energy_eV_per_atom": -1.429, "structure_is_from": "the Materials Project"}, {"formula": "I2", "share_of_atoms": 0.25}], "energy_above_that_mixture_meV_per_atom": 61}, "notes_on_the_results": {"notes": ["Through its 6 Cl, Cd shares edges with 6 Cd. That count leaves out I.", "The strongest bonds, judged by their lengths, form layers and separate I₂ groups, and the shortest contact between those is I–Cl at 3.93 Å.", "No moments survive from a start with parallel spins.", "The band gap is indirect, from the zone-boundary point k = (0, 0.5, −0.5) to a point near k = (−0.06, 0.49, 0.01). The least direct gap lies at the zone-boundary point k = (0, 0.5, 0). Here k is in the reciprocal axes of the conventional cell.", "At its size, the gap in r²SCAN+rVV10 is typically 20 to 40% too narrow, by our tests, and can be under half the real one."]}, "run_times": {"relaxation_and_ground_state": ["The learned potential PET-MAD, first guess at the structure, which DFT may not use (8 atoms): 25 s on 4 vCPUs (Intel Xeon).", "r²SCAN+rVV10 single point, 2 runs (8 atoms): 14 s (48 k-points) and 22 s (36 k-points, spin-polarised) on 4 vCPUs (Intel Xeon).", "r²SCAN+rVV10 single point (8 atoms, 192 k-points): 5 s on 16 vCPUs (AMD EPYC).", "r²SCAN+rVV10 relaxation, 2 runs (8 atoms): 26 s (84 k-points, 8 steps) and 27 s (160 k-points, 4 steps) on 16 vCPUs (Intel Xeon).", "r²SCAN+rVV10 single point with band energies, 3 runs (8 atoms, 96 k-points): from 6 s (bands at 15 k-points) to 15 s (bands at 295 k-points) on 16 vCPUs (Intel Xeon), summing to 29 s.", "r²SCAN+rVV10+SOC single point with band energies (8 atoms, 48 k-points, bands at 15 k-points): 13 s on 16 vCPUs (Intel Xeon).", "Together these used 31 vCPU-minutes."]}}